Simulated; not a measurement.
{"formula": "Cu2SnF8", "space_group": "C2/m", "property": "magnetic ordering temperature, exchange couplings and magnons", "method": {"name": "r²SCAN+U (U = 3 eV on Cu) fit to collinear orders' energies, with a classical Monte Carlo", "program": "The DFT code and UppASD 6.0.2", "known_error": "Our tests had too few crystals with such spins to give its error."}, "notes": ["These values belong to the calculated collinear order, which may well not be the real one, and another order would have others.", "The couplings are from the energies of collinear orders, with the relaxed crystal held. 16 runs were made, in cells of up to 22 atoms. The k-meshes have 32 to 64 points.", "The Curie–Weiss temperature is much rougher than an ordering temperature, and can have the wrong sign where couplings compete.", "With the same couplings, quantum spins S would have mean-field and Curie–Weiss temperatures (S + 1)/S times as large as these classical ones.", "With a U the couplings and magnons may still be too strong. Classical spins order too low, which can hide that in the temperature.", "The values leave out spin–orbit coupling.", "The remaining notes are on the crystal's structure and ground state.", "In our tests on five chlorides and bromides, the gap in r²SCAN with a U was up to 1.5 eV too narrow. We have tested no fluoride, whose gap may be several eV too narrow.", "r²SCAN+U can choose the wrong magnetic order, or give one to a crystal that really has none."], "caution": "Some of these results are doubtful; see the notes after them.", "values": {"neel_temperature_K": null}, "structure": {"cell": {"a": 8.889, "b": 6.815, "c": 4.511, "beta": 92.41}, "sites": [["Cu", "4i", 0.3837, 0, 0.7396], ["Sn", "2a", 0, 0, 0], ["F", "4i", 0.17, 0, 0.7282], ["F", "4i", 0.4075, 0, 0.2514], ["F", "8j", 0.1093, 0.2045, 0.2298]], "relaxed_in": "r²SCAN+U (U = 3 eV on Cu)", "starting_structure": "a calculated one from the Alexandria database"}, "ground_state": {"method": "r²SCAN+U", "program": "dft", "energy_above_hull_meV_per_atom": 47, "magnetic_order": "antiferromagnetic"}, "notes_on_the_results": {"notes": ["Without a U, this fit gave KCuF₃ five times its measured temperature, so with spins on Cu none of the figures below is given as a value.", "They are fitted to E = −Σ J e·e over pairs of unit vectors, so a positive J favours parallel spins. There are 7 couplings, out to 6.8 Å, which take in those of longer bonds. Of the couplings, 1 is too small to tell from none, and taken as none. The fit misses the energies by 0.02 meV per spin, where those energies span 1.8 meV per spin. The spins are Cu 1.0 μB, by the orders' net moments.", "The chief couplings in meV, each with the first atom's number of such neighbours and how their spins lie: Cu–Cu +0.48 (1 at 3.06 Å, parallel), +0.40 (1 at 3.06 Å, parallel), +0.05 (2 at 4.51 Å, parallel), −0.06 (2 at 4.82 Å, opposed), −0.22 (4 at 5.60 Å, opposed), −0.19 (2 at 6.81 Å, parallel).", "All of one atom's couplings add up to: Cu +1.59 meV. In such a sum each counts as positive where it favours this order. In the model, parallel spins lie 0.99 meV per spin above this order, with the structure held.", "Cooled in UppASD, the model ends in a spiral or canted state, 0.05 meV per spin below this order. That gain is 5.8% of the cooled state's energy. In that state the Cu–Cu pairs at 5.60 Å that are opposed in this order have a mean cosine of −0.62, and the Cu–Cu pairs at 6.81 Å that are parallel in this order have a mean cosine of −0.22.", "In a classical Monte Carlo (UppASD) the cooled state orders at 3.8 K, against 6.5 K in mean field. That state isn't the collinear order that was calculated. The Curie–Weiss temperature is −1.5 K for these classical spins."]}, "run_times": {"this_property": ["r²SCAN+U single point, 11 runs (spin-polarised): from 15 s (11 atoms, 64 k-points) to 25 s (22 atoms, 32 k-points) on 4 vCPUs (AMD EPYC), summing to 3.7 min.", "r²SCAN+U single point, 5 runs (22 atoms, spin-polarised): from 9 s to 11 s (both of those: 36 k-points) on 16 vCPUs (AMD EPYC), summing to 49 s.", "UppASD, classical Heisenberg Monte Carlo temperature scan with the model's ground state (4 spins and 24 couplings per cell, supercells of some thousands of spins): 48 s on 16 vCPUs (AMD EPYC).", "Together these used 41 vCPU-minutes."]}}